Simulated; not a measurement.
{"formula": "MgCu3P2", "space_group": "C2/m", "property": "relaxed structure and formation energy", "method": {"name": "r²SCAN", "program": "dft", "known_error": "On compounds other than oxides and halides in our tests, it missed measured formation enthalpies by 0.06 eV per atom and volumes by 1.6% on average. Its competing phases and elements may have used any of our builds. Put on one zero, their energies agreed within 0.13 meV per atom in nine of ten, but about one magnetic run in fifty ended in another state."}, "notes": ["The hull is built from a list of measured and predicted phases of these elements, in the same method. Most of those were relaxed by a learned potential and then loosely by DFT, which in a few left the potential's cell as it was.", "In our tests the cohesive energies of 22 transition metals missed by 0.4 eV per atom on average, and a compound carries its elements' errors in proportion.", "The states at the Fermi level are averaged over about 0.1 eV.", "A label such as Cu1 counts that element's sites, in the structure's order.", "The formation energy is relative to hcp Mg, fcc Cu and black P (measured enthalpies usually start from red P or else from white P, which lies higher).", "Our list of phases has no other structure of this formula, so none was compared."], "structure": {"cell": {"a": 14.677, "b": 3.8, "c": 6.816, "beta": 116.87}, "sites": [["Mg", "4i", 0.1578, 0, 0.0542], ["Cu", "4i", 0.0531, 0, 0.3796], ["Cu", "4i", 0.317, 0, 0.5745], ["Cu", "4i", 0.3959, 0, 0.3059], ["P", "4i", 0.2028, 0, 0.7143], ["P", "4i", 0.4888, 0, 0.8289]], "relaxed_in": "r²SCAN", "before_relaxation": {"source": "a calculated one from the Alexandria database", "space_group": "C2/m", "cell": {"a": 14.839, "b": 3.859, "c": 6.74, "beta": 115.67}, "sites": [["Mg", "4i", 0.158, 0, 0.0665], ["Cu", "4i", 0.0551, 0, 0.3789], ["Cu", "4i", 0.3159, 0, 0.5764], ["Cu", "4i", 0.3929, 0, 0.2941], ["P", "4i", 0.2003, 0, 0.7167], ["P", "4i", 0.486, 0, 0.8256]]}}, "values": {"formation_energy_eV_per_atom": -0.24, "energy_above_hull_meV_per_atom": 77, "cohesive_energy_eV_per_atom": 3.6, "band_gap_eV": 0.0, "states_at_fermi_level_per_eV_per_atom": 0.2, "unenhanced_sommerfeld_coefficient_mJ_per_K2_per_mol_of_atoms": 0.47, "density_g_per_cm3": 5.42, "volume_Å3_per_atom": 14.13, "magnetic_order": "none", "dimensions_of_bonding": 3, "is_polar": false, "nearest_neighbours_Å": {"P–P": 2.2, "Cu–P": 2.26, "Mg–P": 2.68}, "neighbours": {"Mg": "7 P at 2.68 to 3.23 Å and 8 Cu at 2.92 to 3.25 Å", "Cu1": "3 P (2 at 2.28 and 1 at 2.34 Å) and 7 Cu at 2.61 to 2.85 Å", "Cu2": "4 P (1 at 2.27, 1 at 2.33 and 2 at 2.66 Å) and 5 Cu (1 at 2.57, 2 at 2.59 and 2 at 2.61 Å) [CuP₄ tetrahedron, uneven bonds, angles 91 to 117°]", "Cu3": "3 P (1 at 2.26 and 2 at 2.35 Å), 5 Cu (1 at 2.57, 2 at 2.70 and 2 at 2.85 Å) and 2 Mg at 2.92 Å", "P1": "6 Cu (4 at 2.27 to 2.35 and 2 at 2.66 Å) and 3 Mg (1 at 2.68 and 2 at 2.71 Å)", "P2": "1 P at 2.20 Å, 4 Cu (1 at 2.26, 2 at 2.28 and 1 at 2.33 Å) and 4 Mg (2 at 2.95 and 2 at 3.23 Å)"}, "shortest_distances_of_other_pairs_Å": {"Mg–Mg": 3.65}, "lowest_mixture_of_other_formulas": [{"formula": "Cu2P", "space_group": "Fm-3m", "share_of_atoms": 0.5, "formation_energy_eV_per_atom": -0.123, "structure_is_from": "Alexandria"}, {"formula": "MgCuP", "space_group": "Pnma", "share_of_atoms": 0.5, "formation_energy_eV_per_atom": -0.511, "structure_is_from": "the Materials Project"}], "energy_above_that_mixture_meV_per_atom": 77}, "notes_on_the_results": {"notes": ["DFT reaches this structure both by itself and after a learned potential has taken the relaxation's first steps. No distortion of lower symmetry was looked for, except any that an order of spins or orbitals brings, so the crystal may be unstable against one.", "Through its 7 P, Mg shares faces with 3 Mg, edges with 4 Mg and 8 Cu, and corners with 18 Cu. Through its 3 P, Cu1 shares edges with 2 Mg and 2 Cu, and corners with 7 Mg and 7 Cu (Cu–P–Cu 70 to 113°). Through its 4 P, Cu2 shares edges with 3 Mg and 5 Cu, and corners with 7 Mg and 8 Cu (Cu–P–Cu 91 to 133°). Through its 3 P, Cu3 shares edges with 3 Mg and 1 Cu, and corners with 4 Mg and 11 Cu (Cu–P–Cu 70 to 133°).", "No lower state came from starting with parallel spins.", "Its electrons could fill whole bands, but these overlap the next by at least 1.11 eV."]}, "run_times": {"relaxation_and_ground_state": ["The learned potential PET-MAD, first guess at the structure, which DFT may not use (12 atoms): 14 s on 4 vCPUs (AMD EPYC).", "r²SCAN single point, 3 runs (12 atoms): from 12 s (48 k-points, spin-polarised) to 13 s (200 k-points, light settings) on 4 vCPUs (AMD EPYC), summing to 38 s.", "r²SCAN single point, 3 runs (12 atoms): from 9 s (200 k-points, spin-polarised, light settings) to 13 s (512 k-points) on 16 vCPUs (AMD EPYC), summing to 32 s.", "r²SCAN relaxation, 3 runs (12 atoms): from 7 s (80 k-points, 4 steps) to 22 s (240 k-points, 9 steps) on 16 vCPUs (AMD EPYC), summing to 41 s.", "r²SCAN single point with band energies (12 atoms, 240 k-points, bands at 372 k-points): 19 s on 16 vCPUs (AMD EPYC).", "Together these used 28 vCPU-minutes."]}}